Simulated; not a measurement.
{"what": "Modifying a surface, as before an etch: H replaced by Br, on Ge(111), with one H on each top Ge atom", "coverage": "3 exchanges in the cell, which is 2.4 per nm², or 1/3 for each (1×1) cell of the unreconstructed face", "series": "The coverage changes, through 1, 3, 6 and 9 in the cell.", "method": "Plane-wave PAW DFT in our DFT code, with a smooth cutoff centred on 570 eV, a Γ-centred 3×3 mesh, a dipole correction, and Gaussian smearing of 0.02 eV, extrapolated to zero. Slabs and gases were relaxed in r²SCAN+rVV10. RPBE, rev-vdW-DF2 and HSE06 are single points on the r²SCAN+rVV10 structures and lattice, and of those only rev-vdW-DF2 has dispersion. The cell keeps the untreated lattice, so a modified layer can be strained. Energies have no zero-point, thermal or spin–orbit terms, and none is a barrier. Each slab's energy had a search for lower electronic states, spin-polarised ones included (a lighter one in HSE06). Each gas is the lowest of a few shapes, in each functional's own lowest spin, which needn't be the measured ground state.", "starting_surface": "Ge₅₄H₁₈, over 124.7 Å². The slab was cut from the bulk crystal, with 3 bilayers and an H-capped back. The lowest bilayer and its H are held.", "search": "Basin hopping with short anneals, on the learned potentials PET-MAD-XS and PET-MAD-S (1.6), which have no spin, tried 8,142 structures, with the added atoms on the surface, in its bonds and beneath it. The lowest structures on like materials and with other added elements were also tried here, first on a learned potential. The surface's own atoms could move, but none was added or lost beyond the exchange, which fixes only the net composition. A structure didn't count if a molecule had come off (but for a hydride that hydrogen bonds hold), if two like added atoms had bonded, if one lay among the held atoms, or if it stood over 6 Å above the starting top. DFT calculated 5 of them and relaxed 4, with PET-MAD-S choosing the optimiser's steps. The lowest in this cell needn't be the real surface's form, nor one that it can reach.", "known_errors": "This kind's check against measurements passed for structures, and missed for energies and levels. In r²SCAN+rVV10, 25 bond lengths of adatoms on metals, Si and Ge were off by a mean 1.3% (0.03 Å), and the commonest site was right in all 30 layers, though for I on Ni(100) the lowest structure was a rebuilt one, and not the measured overlayer. It overbound H, O, Cl and I on metals by a mean 12% of the bond to the free atom (0.41 eV in 14 cases, against a mark of 8%), and by 28% in the four with a halogen. On those 14, rev-vdW-DF2 erred by 12% and RPBE by 5%. They take the lowest calculated coverage, which can be below the measured one. In r²SCAN+rVV10, eight changes of a work function, ionisation energy or electron affinity were off by a mean 38% (0.51 eV, against a mark of 25%), and 11 of 12 measured signs were right. The largest error was 87% (2.6 eV), for O on diamond, where the search found a rebuilt layer that the real surface needn't have. No binding energy was checked on a semiconductor. Against nine measured enthalpies of reactions among main-group gases, the bare electronic energies were off by a mean 2% (0.16 eV) in r²SCAN+rVV10, 8% in RPBE, 5% in rev-vdW-DF2 and 2% in HSE06. Against four of tungsten's fluorides, which also lack spin–orbit coupling, r²SCAN+rVV10 overbound by a mean 7% (0.9 eV). Removal energies haven't been checked against measurements, and aren't etch rates. They can jump by several eV between coverages, with how well the hole heals. Of about 1,600 whose remaining atoms another calculation also reached, a fifth were over 10% lower with the rest in its lowest known form. RPBE's removal energies can be far below the others'. In one test each on Si, TiN and HfO₂, relaxing the slabs in RPBE at its own volume raised them by 1, 5 and 19% (up to 0.65 eV), which closed under a fifth of that difference. A second search, twice as hard and from another seed, ended over 0.05 eV a cell above or below the first in 3 of 78 plain overlayers, and in 33 of 76 rebuilt layers. Those 33 differed by a median 3% of the mean reaction energy (0.04 eV), and four by over 10%. On the same structures and one k-point, VASP differed from our DFT code by a mean 0.7% in both 173 reaction energies (0.01 eV) and 100 removal energies (0.03 eV).", "lowest_structure_in_r²SCAN+rVV10": "The added atoms lie on the surface, and break none of its back bonds.", "reaction_energies_eV (negative is downhill)": [{"reaction": "H(surface) + HBr(g) → Br(surface) + H₂(g)", "mean_from_the_starting_surface": {"r²SCAN+rVV10": -0.92, "RPBE": -0.7, "rev-vdW-DF2": -0.95, "HSE06": -0.7}, "methods_on_its_sign": "they agree", "mean_from_1_to_3_in_the_cell": {"r²SCAN+rVV10": -0.92, "RPBE": -0.69, "rev-vdW-DF2": -0.94, "HSE06": -0.69}}, {"reaction": "H(surface) + 1/2 Br₂(g) → Br(surface) + 1/2 H₂(g)", "mean_from_the_starting_surface": {"r²SCAN+rVV10": -1.45, "RPBE": -1.18, "rev-vdW-DF2": -1.39, "HSE06": -1.24}, "methods_on_its_sign": "they agree"}], "taking_off_an_atom": {"about": "The energy to take one atom of the surface into the gas, alone or with ligands from within 5 Å. PET-MAD-S ranked up to 12 unlike atoms that have enough within that reach, mostly with only their own and the nearest others, and DFT relaxed what the easiest of those left behind. That had no further search, so each value is an upper bound on its reaction's energy in this cell. A lone atom was taken from a modified site. Bonds and moves are net changes, since a like atom can drop into the hole. Only these products were tried.", "from_this_surface": [{"leaves_as": "GeBr(g)", "its_unpaired_electrons_in_r²SCAN+rVV10": 1, "energy_eV": {"r²SCAN+rVV10": 5.06, "RPBE": 3.46, "rev-vdW-DF2": 4.18, "HSE06": 4.81}, "methods_on_the_sign": "they agree", "bonds_cut": {"Ge–Ge": 3}, "its_ligands": "It had 1 of its 1 ligand already.", "atoms_tried": 3, "largest_move_of_the_rest_Å": 0.2, "doubts": ["Some of these results are doubtful; see the notes after them."], "notes_on_the_results": {"doubts": ["It has little or no gap in r²SCAN+rVV10, and the mesh was chosen for a slab with one."]}}, {"leaves_as": "GeBr₂(g)", "its_unpaired_electrons_in_r²SCAN+rVV10": 0, "energy_eV": {"r²SCAN+rVV10": 4.89, "RPBE": 2.87, "rev-vdW-DF2": 3.81, "HSE06": 4.34}, "methods_on_the_sign": "they agree", "bonds_cut": {"Ge–Ge": 3, "Ge–H": 1, "Ge–Br": 2}, "net_bonds_gained_by_the_rest": {"Ge–H": 1}, "its_ligands": "It had none of its 2 ligands, and took 2 from other atoms.", "atoms_tried": 1, "largest_move_of_the_rest_Å": 2.06}], "from_the_starting_surface": [{"leaves_as": "GeH(g)", "its_unpaired_electrons_in_r²SCAN+rVV10": 1, "energy_eV": {"r²SCAN+rVV10": 5.63, "RPBE": 4.2, "rev-vdW-DF2": 4.74, "HSE06": 5.51}, "methods_on_the_sign": "they agree", "bonds_cut": {"Ge–Ge": 3}, "its_ligands": "It had 1 of its 1 ligand already.", "atoms_tried": 2, "largest_move_of_the_rest_Å": 0.19, "doubts": ["Some of these results are doubtful; see the notes after them."], "notes_on_the_results": {"doubts": ["It has little or no gap in r²SCAN+rVV10, and the mesh was chosen for a slab with one."]}}]}, "the_modified_layer": {"about": "All in r²SCAN+rVV10, as means over each group. For the surface's own atoms, two numbers are the values before and after the modification. Bonds are judged by distance. A back bond joins two of the starting surface's atoms, other than H and terminal groups, and counts as broken once it's 25% longer or another atom has gone into it. ICOHP (more negative for a stronger covalent bond, and not a bond energy) and the bond order ICOBI come from our DFT code's own, still provisional projection, and compare only between bonds of the same elements. Bader's charges are left out where their basins are in doubt. Löwdin's depend on the projection, and show only trends.", "added_atoms": [{"atoms": "3 Br, bonded to 1 Ge", "height_over_those_Å": 2.35, "Bader_charge_e": -0.48, "Löwdin_charge_e": -0.21, "Br–Ge": {"length_Å": 2.347, "ICOHP_eV": -5.38, "ICOBI": 0.87}}], "lowest_and_highest_added_atom_over_the_starting_top_Å": [0.74, 0.74], "mean_distance_to_the_nearest_like_added_atom_Å": {"Br": 6.93}, "the_surface's_atoms": [{"atoms": "3 Ge, bonded to 1 Br of the added atoms", "rise_Å": -0.06, "Bader_charge_e": [0.31, 0.37], "change_of_Löwdin_charge_e": 0.15, "back_bonds_an_atom": {"before": 3.0, "kept": 3.0}, "kept_back_bonds": {"to": "Ge", "length_Å": [2.438, 2.441], "ICOHP_eV": [-5.29, -5.27], "ICOBI": [0.904, 0.872]}}], "broken_back_bonds_in_the_cell": 0}, "levels_eV": {"about": "The edges are the highest filled and lowest empty levels on the mesh, from the vacuum over the top face. The whole slab's are often states of its untreated back, so the upper half's take only levels with a third or more of their weight above about the starting slab's middle, and can jump by 1 eV or more as a level crosses that share. They are a thin slab's, which may be surface states, and aren't the bulk's ionisation energy or electron affinity.", "edges": {"r²SCAN+rVV10": {"before": {"whole_slab": [-4.54, -3.73], "upper_half": [-4.54, -3.73]}, "after": {"whole_slab": [-5.29, -4.5], "upper_half": [-5.29, -4.5]}}, "HSE06": {"before": {"whole_slab": [-4.7, -3.52], "upper_half": [-4.7, -3.52]}, "after": {"whole_slab": [-5.48, -4.32], "upper_half": [-5.48, -4.32]}}}, "rise_of_the_vacuum_level_over_the_held_atoms'_potential": {"r²SCAN+rVV10": 0.77, "RPBE": 0.72, "rev-vdW-DF2": 0.71, "HSE06": 0.8}}, "other_structures": {"others_that_r²SCAN+rVV10_relaxed_to_within_0.01_to_0.2_eV_a_cell": 2, "some_with_other_sites_or_bonds (which needn't be the next lowest)": [{"r²SCAN+rVV10_energy_above_this_one_eV_a_cell": 1.3, "added_atoms": "3 Br bonded to 1 Ge. Broken bonds of the surface's own: 1."}]}, "structure": {"about": "Relaxed in r²SCAN+rVV10, in Cartesian Å, and without its 45 deepest atoms.", "cell": [[12.0, 0.0, 0.0], [-6.0, 10.392, 0.0], [0.0, 0.0, 30.0]], "added": ["Br -2.00 10.39 13.11", "Br -2.00 3.46 13.11", "Br 4.00 6.93 13.11"], "others": ["H 6.00 3.46 12.40", "H 0.00 6.93 12.40", "H 6.00 10.39 12.40", "H 2.00 3.46 12.40", "H -4.00 6.93 12.40", "H 2.00 10.39 12.40", "Ge 6.00 3.46 10.87", "Ge 0.00 6.93 10.87", "Ge 2.00 10.39 10.87", "Ge -4.00 6.93 10.87", "Ge -6.00 10.39 10.87", "Ge 2.00 3.46 10.87", "Ge 4.00 6.93 10.76", "Ge -2.00 3.46 10.76", "Ge -2.00 10.39 10.76", "Ge 6.02 1.17 10.05", "Ge 4.00 4.59 10.05", "Ge 6.02 8.10 10.05", "Ge 1.98 1.17 10.05", "Ge 0.02 4.63 10.05", "Ge 1.98 8.10 10.05", "Ge 10.00 1.13 10.05", "Ge 7.98 4.63 10.05", "Ge -2.00 8.06 10.05"]}, "run_times": ["r²SCAN+rVV10 relaxation of the starting surface in our DFT code, with other functionals' single points (72 atoms): 608 s on 16 vCPUs (AMD EPYC).", "r²SCAN+rVV10 relaxations of a gas in our DFT code, with other functionals' single points, 6 runs (2 to 3 atoms): 29 to 864 s each on 8 vCPUs (AMD EPYC, Intel Xeon).", "relaxations with the treatment undone, on the learned potential PET-MAD-S (1.6): 41 s on 16 vCPUs (AMD EPYC 9755).", "r²SCAN+rVV10 relaxations of the surfaces that products leave behind, in our DFT code, with other functionals' single points, 2 runs (70 atoms): 3,005 to 7,792 s each on 16 vCPUs (AMD EPYC, Intel Xeon 6975P-C).", "HSE06 single points in our DFT code, from r²SCAN+rVV10's states (70 atoms): 98 s on one H200.", "a look for atoms to remove, on the learned potential PET-MAD-S (1.6), 2 runs: 20 to 21 s each on 16 vCPUs (AMD EPYC 9755, Intel Xeon).", "basin hopping on the learned potentials PET-MAD-XS and PET-MAD-S (1.6), 2 runs (72 atoms): 697 to 775 s each on 16 vCPUs (AMD EPYC, Intel Xeon).", "r²SCAN+rVV10 relaxations of a coverage's candidates in our DFT code, with other functionals' single points (72 atoms): 2,768 s on 16 vCPUs (Intel Xeon).", "relaxations with a learned potential, and not DFT, 2 runs (72 atoms): 1 s each on one shared H100.", "HSE06 single points in our DFT code, from r²SCAN+rVV10's states (70 atoms): 130 s on one H100."]}